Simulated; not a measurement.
{"formula": "Na4AgTeO6", "space_group": "C2/c", "property": "magnetic ordering temperature, exchange couplings and magnons", "method": {"name": "r²SCAN fit to collinear orders' energies, with a classical Monte Carlo", "program": "The DFT code and UppASD 6.0.2", "known_error": "Our tests had too few crystals with such spins to give its error."}, "notes": ["These values belong to the calculated collinear order, which may well not be the real one, and another order would have others.", "The couplings are from the energies of collinear orders, with the relaxed crystal held. 14 runs were made, in cells of up to 48 atoms. The k-meshes have 32 to 75 points.", "The model leaves out anisotropy, which can hold a collinear order against a small gain.", "The Curie–Weiss temperature is much rougher than an ordering temperature, and can have the wrong sign where couplings compete.", "A coupling's neighbours are the number of such pairs that an atom of its first site has, on average.", "With the same couplings, quantum spins S would have mean-field and Curie–Weiss temperatures (S + 1)/S times as large as these classical ones.", "The values leave out spin–orbit coupling.", "The remaining notes are on the crystal's structure and ground state.", "r²SCAN can choose the wrong magnetic order, or give one to a crystal that really has none."], "caution": "The crystal's structure or ground state is in some doubt; see the notes after the results.", "values": {"curie_temperature_K": null, "mean_field_temperature_K": null, "curie_weiss_temperature_K": 2.1, "model_keeps_the_order": false, "magnon_bandwidth_meV": null, "mean_spins_with_what_they_induce_μB": {"Ag": 1.0}, "chief_couplings": [{"pair": "Ag–Ag", "distance_Å": 5.49, "neighbours": 2, "J_meV": 0.28}, {"pair": "Ag–Ag", "distance_Å": 5.66, "neighbours": 2, "J_meV": 0.04}, {"pair": "Ag–Ag", "distance_Å": 5.75, "neighbours": 2, "J_meV": -0.08}, {"pair": "Ag–Ag", "distance_Å": 6.61, "neighbours": 2, "J_meV": -0.1}, {"pair": "Ag–Ag", "distance_Å": 7.34, "neighbours": 4, "J_meV": 0.06}]}, "structure": {"cell": {"a": 5.664, "b": 10.002, "c": 10.751, "beta": 102.92}, "sites": [["Na", "4e", 0, 0.2331, 0.25], ["Na", "4e", 0, 0.5731, 0.25], ["Na", "8f", 0.2458, 0.4157, 0.4987], ["Ag", "4c", 0.25, 0.25, 0], ["Te", "4e", 0, 0.9075, 0.25], ["O", "8f", 0.0912, 0.2344, 0.6392], ["O", "8f", 0.1062, 0.0398, 0.1489], ["O", "8f", 0.1744, 0.3975, 0.1351]], "relaxed_in": "r²SCAN", "starting_structure": "a guess, made by putting other elements into another crystal's structure, and relaxing or resizing it with learned potentials"}, "ground_state": {"method": "r²SCAN", "program": "dft", "energy_above_hull_meV_per_atom": 0, "magnetic_order": "ferromagnetic", "kind_of_order_is_decided_in_this_method": false}, "notes_on_the_results": {"notes": ["They are fitted to E = −Σ J e·e over pairs of unit vectors, so a positive J favours parallel spins. There are 6 couplings, out to 7.3 Å, which take in those of longer bonds. Of the couplings, 1 is too small to tell from none, and taken as none. The fit misses the energies by 0.01 meV per spin, where those energies span 0.77 meV per spin. Divalent silver is like divalent copper, for which KCuF₃ came out over four times too warm, and it has hardly been tested here. One of the orders lies 0.07 meV per spin below the calculated order.", "All of one atom's couplings add up to: Ag +0.53 meV.", "Cooled in UppASD, the model ends in a spiral with a period of about 9.9 Å, 0.10 meV per spin below this order. That gain is 26.2% of the cooled state's energy. In that state the Ag–Ag pairs at 5.75 Å that are parallel in this order have a mean cosine of −0.20, and the Ag–Ag pairs at 6.61 Å that are parallel in this order have a mean cosine of −1.00.", "In a classical Monte Carlo (UppASD) the cooled state orders at 1.2 K, against 2.7 K in mean field. Since that state isn't the collinear order that was calculated, neither of its temperatures is given as a value.", "The remaining notes are on the crystal's structure and ground state.", "The magnetic order is undecided, since the lowest states are too close to rank with confidence.", "The gap depends on the order: in r²SCAN and on the same k-points, another state, with opposed spins and no net moment, has a gap that is 0.05 eV wider.", "Without a U, the gap in r²SCAN of a compound with moments on an open d shell can be several times too narrow."]}, "run_times": {"this_property": ["r²SCAN single point, 14 runs (spin-polarised): from 20 s (24 atoms, 75 k-points) to 85 s (48 atoms, 36 k-points) on 16 vCPUs (Intel Xeon), summing to 11 min.", "UppASD, classical Heisenberg Monte Carlo temperature scan with the model's ground state (2 spins and 12 couplings per cell, supercells of some thousands of spins): 42 s on 16 vCPUs (AMD EPYC).", "Together these used 3.0 vCPU-hours."]}}